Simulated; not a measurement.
{"step": "TaCl5* + H* → TaCl4* + HCl*", "face": "TaSi₂(10-12)", "about": "Part of a network of reactions for the thermal atomic layer deposition of TaSi2 on itself. The slab was cut from the crystal at rev-vdW-DF2's lattice (a = 4.800, c = 6.586 Å), and is 7.6 Å thick, with its lowest 52% of atoms held and Si outermost. In rev-vdW-DF2 it had the lowest surface energy of 24 endings of 6 low-index faces that aren't polar, each in its smallest cell, at chemical potentials midway between those of the film's equilibria with its two neighbouring solids. In rev-vdW-DF2's tests of this slab with Cl, CO and an adatom, a finer k-mesh than the energies' moved an energy of adsorption by up to 0.009 eV (0.6%), a wider cell (where the site was the same) by 0.01 eV (0.7%), and more held layers by 0.06 eV (3.8%), where the percentages are of those energies' mean size.", "method": "Plane-wave PAW DFT in our DFT code. rev-vdW-DF2 made the structures and vibrations, from starts that learned potentials proposed, and r²SCAN+rVV10, optB88-vdW and RPBE are single points on those structures. optB88-vdW is close kin to rev-vdW-DF2, so their agreement shows little, and RPBE has no dispersion, so it binds large fragments too weakly. A star marks what is adsorbed. Each fragment is alone in its cell on a clean face, where a film that grows is crowded and rough. Energies are electronic, with no zero-point energy unless they say so. The slab is Ta27Si60, with its lowest 45 atoms held, in a cell of 1.53 nm² by 25 Å, with a dipole correction. Its k-mesh is 2×2 shifted for structures and 3×3 shifted for energies, which are extrapolated from a Gaussian smearing of 0.2 eV. Each energy had a search for lower electronic states. rev-vdW-DF2's also tested for a magnet, and the other methods have spin only where it found one. Wavenumbers are with the slab held still, so by the reduced mass the stretch of a bond to one of its atoms is too low, by up to about half where that atom is much the lighter. Reactants and products are each at their lowest found, and apart, from runs that aren't among those timed here. For a metal complex that any cycle doses, a whole silane, H2, O2, O3 and N2O, that is only among the forms in which it lands from the gas. Atoms count as bonded within 1.22 times the sum of their covalent radii plus 0.1 Å, and hollows of different stacking aren't told apart.", "search": "The learned potential PET-MAD began 18 scans and 40 guesses with the bonds half made, and refined the lowest, which it also tried at 24 other places. Another learned potential climbed from 32 copies of the lowest tops. DFT tried 2 of the lowest paths, and a lower one may exist. Moves between sites and conformers are taken to be faster than the step. One calculator jumped between all these structures, which is the likely cause of any warning on its trajectory's energy.", "known_errors": ["Against 15 barriers of small molecules on Ru, Rh, Ir and NiAl, derived from measurements (three are those of functionals that match molecular beams, one of them RPBE), the mean absolute error was 0.41 eV (46% of the mean size) in rev-vdW-DF2, 0.50 (55%) in r²SCAN+rVV10, 0.35 (39%) in optB88-vdW and 0.16 (18%) in RPBE. On average rev-vdW-DF2 put the 7 from the gas 0.56 eV (77%) too low, the 5 splittings on the surface 0.29 eV (31%) too low and the 3 recombinations 0.28 eV (22%) too high. In rev-vdW-DF2, 29 differences between them of over 0.2 eV (0.87 on average) were 58% off, and 86% had the right sign. So rev-vdW-DF2 missed our pass mark (0.2 eV and 25%, with differences under 50% off and 85% right in sign). RPBE met it. Trends between faces are barely tested. No measured case had a halogen, a precursor or a large ligand, or was on Mo or a silicide.", "In all 26 whole reactions that were checked against tabulated enthalpies (of metal halides, carbonyls and RuO₄), all four methods put the way from the gaseous precursor to the film too far uphill, by a mean 1.6 to 1.9 eV a molecule (47% to 57% of the mean size). Their spread doesn't show this error, and how it's shared among the steps is unknown.", "A random 162 steps were searched again on PET-MAD alone, about three times as hard and from another seed. In rev-vdW-DF2 its top was over 0.1 eV lower (about 14% of a typical barrier) in 24, and that much higher in 11. Only 10 of the lower ones were converged saddles that lead to the products, and those were at most 0.5 eV lower.", "As a test of the program alone, VASP made r²SCAN+rVV10 single points on the same structures for 1099 steps of smaller fragments without spin. Its barriers differed from our DFT code's by a mean 0.004 eV (0.6% of their mean size), and by at most 0.03."], "outcome": "The top is a saddle that was converged on DFT's forces, with a negative curvature along its mode. DFT relaxations from its two sides gave the structures before and after it. Those could stop at 0.05 eV/Å, so either may be a shelf and no true minimum.", "top_above_the_reactants_eV": {"rev-vdW-DF2": 1.62, "r²SCAN+rVV10": 1.78, "optB88-vdW": 1.58, "RPBE": 1.66, "range": "0.20 eV, 12% of their mean size (0.20 eV without RPBE)"}, "reaction_energy_eV": {"rev-vdW-DF2": 1.04, "r²SCAN+rVV10": 1.17, "optB88-vdW": 1.04, "RPBE": 0.71, "range": "0.46 eV, 46% of their mean size (0.13 eV without RPBE)", "signs": "agree"}, "rates": {"about": "By transition-state theory, at kT/h over the highest in free energy of the top and the two sides, with no tunnelling, diffusion or count of equivalent paths. Where two fragments meet, a constant is per site, and is to be multiplied by both coverages. The adsorbate's atoms vibrate harmonically on a rigid slab, with imaginary modes and those under 50 cm⁻¹ raised to that, which understates the entropy of what is loosely bound.", "°C": [200, 300, 400], "forward": {"rev-vdW-DF2_zero_point_change_to_the_top_eV": -0.1, "rev-vdW-DF2_prefactor_over_the_top_at_300_°C_per_s": "2.6e+13", "log10_rate_constant_per_s": {"rev-vdW-DF2": [-2.9, 0.0, 2.1], "r²SCAN+rVV10": [-4.6, -1.4, 0.9], "optB88-vdW": [-2.4, 0.4, 2.4], "RPBE": [-3.3, -0.3, 1.8], "range": [2.2, 1.8, 1.5], "range_without_RPBE": [2.2, 1.8, 1.5]}}, "backward": {"rev-vdW-DF2_zero_point_change_to_the_top_eV": -0.07, "rev-vdW-DF2_prefactor_over_the_top_at_300_°C_per_s": "1.5e+11", "log10_rate_constant_per_s": {"rev-vdW-DF2": [5.8, 6.7, 7.3], "r²SCAN+rVV10": [5.4, 6.4, 7.1], "optB88-vdW": [6.2, 7.1, 7.7], "RPBE": [1.9, 3.5, 4.6], "range": [4.3, 3.6, 3.1], "range_without_RPBE": [0.8, 0.7, 0.6]}}}, "in_rev-vdW-DF2": {"apart": {"TaCl5*": "Ta to 5 Si and 2 Ta; Cl to 1 Si (×2); Cl to 1 Ta (×2)", "H*": "H to 1 Si and 1 Ta", "TaCl4*": "Ta to 5 Si and 2 Ta; Cl to 1 Si (×2); Cl to 1 Ta (×2)", "HCl*": "no bond to the slab"}, "along_the_path": {"before": {"eV_against_the_top_on_the_structures_mesh": -1.35, "parting_Ta1–Cl2_Å": 2.65, "forming_Cl2–H7_Å": 3.47, "bonded": "Ta to 2 Si and 3 Ta; Cl to 1 Si; Cl to 1 Ta (×3); H to 1 Si and 1 Ta"}, "top": {"eV_against_the_top_on_the_structures_mesh": 0.0, "parting_Ta1–Cl2_Å": 2.81, "forming_Cl2–H7_Å": 1.53, "bonded": "Ta to 2 Si and 3 Ta; Cl to 1 Ta (×3)"}, "after": {"eV_against_the_top_on_the_structures_mesh": -0.46, "parting_Ta1–Cl2_Å": 4.72, "forming_Cl2–H7_Å": 1.31, "bonded": "Ta to 3 Si and 3 Ta; Cl to 1 Ta (×3)"}}, "at_the_top": {"bonds_to_the_slab_Å": {"Ta1–Si(s)": [2.55, 2.59], "Ta1–Ta(s)": [3.38, 3.5, 3.59], "Cl3–Ta(s)": [2.59], "Cl4–Ta(s)": [2.59], "Cl5–Ta(s)": [2.58]}, "own_bonds_Å": {"Ta1–Cl2": 2.81, "Ta1–Cl3": 2.52, "Ta1–Cl4": 2.49, "Ta1–Cl5": 2.54, "Ta1–Cl6": 2.34, "Cl2–H7": 1.53}, "bader_charge_e": -0.82, "bader_charges_e": {"Ta1": 1.76, "Cl2": -0.38, "Cl3": -0.59, "Cl4": -0.58, "Cl5": -0.59, "Cl6": -0.52, "H7": 0.09}, "work_function_eV": {"clean": 4.94, "with_it": 5.36}, "d_band_centre_of_the_bonded_atoms_when_clean_eV": 0.61, "largest_move_of_a_slab_atom_Å": 0.24, "wavenumbers_cm-1": "691i 50 60 75 98 111 121 125 133 151 171 202 209 229 236 242 255 265 342 506 839", "structure_Å": "Ta1 0.00 0.00 1.45; Cl2 0.09 -2.53 2.65; Cl3 2.46 -0.27 1.93; Cl4 0.78 2.37 1.45; Cl5 -2.40 -0.84 1.41; Cl6 -0.43 0.47 3.70; H7 -0.14 -3.22 1.30; Ta(s) 1.25 2.21 -1.09; Ta(s) -2.00 -1.34 -1.09; Ta(s) 2.59 -0.65 -0.63; Si(s) -1.22 1.28 -0.39; Si(s) 0.34 -1.99 -0.18"}}, "run_times": ["a search for a fragment's poses with the learned potential PET-MAD (93 atoms): 1,652 s on 16 vCPUs (AMD EPYC).", "a search for a step's saddles with the learned potential PET-MAD (94 atoms): 1,939 s on 16 vCPUs (Intel Xeon).", "rev-vdW-DF2 search for a saddle and its ends in our DFT code, with the learned potential PET-MAD choosing the steps (94 atoms): 1,519 s on 16 vCPUs (AMD EPYC).", "rev-vdW-DF2 relaxation of a slab in our DFT code (87 atoms): 36 s on 16 vCPUs (AMD EPYC).", "rev-vdW-DF2 single point on a slab in our DFT code, with a search for lower electronic states, 3 runs (87 to 94 atoms): 24 to 453 s each on 16 vCPUs (AMD EPYC).", "r²SCAN+rVV10 single point on a slab in our DFT code, with a search for lower electronic states, 2 runs (87 to 94 atoms): 135 to 261 s each on 16 vCPUs (AMD EPYC).", "optB88-vdW single point on a slab in our DFT code, with a search for lower electronic states, 2 runs (87 to 94 atoms): 43 to 91 s each on 16 vCPUs (AMD EPYC).", "RPBE single point on a slab in our DFT code, with a search for lower electronic states, 2 runs (87 to 94 atoms): 48 to 153 s each on 16 vCPUs (AMD EPYC).", "searches for saddles and their ends with a learned potential, and not DFT (94 atoms): 26 s on one shared H100.", "rev-vdW-DF2 force constants of an adsorbate by finite differences in our DFT code, 2 runs (94 atoms): 504 to 757 s each on 16 vCPUs (AMD EPYC)."]}